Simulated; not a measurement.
{"formula": "Nb7Co6", "space_group": "R-3m", "property": "barrier to an atom's migration", "of": {"atom": "Nb", "mechanism": "interstitial", "path": "the easiest"}, "method": {"name": "a search for hops in the learned potential PET-OMat, which gave no path to be calculated in r²SCAN", "program": "UPET 0.3.1 and ASE 3.30", "known_error": "For self-interstitials in our tests, plain r²SCAN was within 0.06 eV of the measured barrier in four pure metals, and 0.8 eV above it in platinum."}, "notes": ["The search ran in the learned potential PET-OMat, in a supercell of 52 atoms that repeats every 9.9 Å, with the crystal's lattice held. The interstitial and its saddles were then relaxed again in a cell of 312 atoms (17.5 Å), whose energies are given.", "Within one search, any second potential only recalculates the energies, with no atom moved, and its figures aren't given here.", "The remaining notes are on the crystal's structure and ground state.", "r²SCAN puts the magnetic metals Cr, Fe and Co too low in energy beside many of their compounds, so one that has been made can seem unstable, most of all where that element is among its competing phases.", "r²SCAN can give a metal moments that are too large, or that the real one lacks, and can choose the wrong order."], "caution": "Some of these results are doubtful; see the notes after them.", "structure": {"cell": {"a": 4.969, "c": 26.212}, "sites": [["Nb", "3a", 0, 0, 0], ["Nb", "6c", 0, 0, 0.1653], ["Nb", "6c", 0, 0, 0.3464], ["Nb", "6c", 0, 0, 0.4505], ["Co", "18h", 0.1626, 0.8374, 0.7452]], "relaxed_in": "r²SCAN", "starting_structure": "a calculated one from the Materials Project"}, "values": {"barrier_eV": null}, "ground_state": {"method": "r²SCAN", "program": "dft", "energy_above_hull_meV_per_atom": 41, "magnetic_order": "antiferromagnetic"}, "notes_on_the_results": {"notes": ["No barrier is given, since in the learned potential PET-OMat the extra Nb takes a site of Co and pushes that atom out, which would then move on in its place.", "The interstitial can rest in several forms. The lowest turned up only along one of the paths, and is at (0.36, 0.18, 0.07), with 5 Co at 2.47 to 2.75 Å and 8 Nb at 2.70 to 2.97 Å (1 atom of Co has moved 2.9 Å). Form A, which is 0.91 eV higher, is at (0.35, 0.18, 0.08), with 5 Co at 2.35 to 2.73 Å and 7 Nb at 2.69 to 3.09 Å (1 atom of Co has moved 2.2 Å). Form B, which is 1.23 eV higher, is at (0.13, 0.25, 0.11), with 3 Co at 2.26 to 2.62 Å and 2 Nb at 2.47 Å. Form C, which is 1.15 eV higher, is at (0.57, 0.14, 0.05), with 3 Co at 2.19 to 2.48 Å and 5 Nb at 2.44 to 2.85 Å.", "Energies are counted from the interstitial's lowest form. The interstitial's lowest hops are one from form A to form C, of 1.36 Å in the ac plane, with its saddle at 1.31 eV (1.63 in the smaller cell); one from form C to form C, of 1.42 Å along a, at 1.35 eV; one from form A to form B, of 1.44 Å, at 1.37 eV; one from form A to form B, of 2.94 Å, at 1.77 eV; one from form C to form B, in which 2 atoms move together, by 2.72 and 1.81 Å, at 1.85 eV. Of 40 candidate hops, 30 were followed to a saddle. The search dropped 2 of the 40 beforehand, for lying over about 5 eV halfway or for sliding to another resting place.", "As the potential relaxes them, without DFT, the hops that it followed to a saddle cross the crystal in the ab plane at 1.37 eV, which fails a check and may be far off. That figure doesn't count as a value. Every barrier, place, length and energy here, but the perfect crystal's, comes from structures that the learned potential relaxed and DFT didn't.", "The remaining notes are on the crystal's structure and ground state.", "In its magnetic order, a distortion strains the crystal by up to 1.7% and shifts atoms by up to 0.01 Å, which is averaged out in the structure that is given."]}, "run_times": {"this_property": ["The learned potential PET-OMat, relaxations and nudged elastic bands for an interstitial's hops, then single points of the smaller cell in MACE-MPA-0 (53 atoms, at least 30 paths, minima and saddles relaxed again with 313 atoms): 3.7 h on 16 vCPUs (AMD EPYC)."]}}